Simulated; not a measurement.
{"formula": "ErCrO4", "space_group": "I4_1/a", "property": "effective masses", "method": {"name": "r²SCAN+U without spin–orbit coupling or phonons, as the bare bands' conductivity masses, averaged over each edge's carriers at 300 K", "program": "Our DFT code and BoltzTraP2 26.3.1"}, "notes": ["A carrier's mass is the harmonic mean over directions.", "The distance to the next band is the least at one k-point, among the states within 0.1 eV of the edge.", "Real 4f levels, which are left out, can lie within the gap, and then take the place of a band edge.", "The moments are held in their order, which a real crystal may have lost at 300 K. Another order, even of nearly the same energy, can halve or double a heavy mass.", "These masses can depend strongly on the U, and with the same U two codes differed by a quarter in one of our tests. Real carriers in such a crystal may hop as small polarons, which are left out.", "Coordinates of k are in the reciprocal axes of the conventional cell.", "The remaining notes are on the crystal's structure and ground state.", "A real form can lie above another if it is made at high pressure or temperature. DFT can also misrank two forms, as r²SCAN puts rutile above anatase, and hcp Co above bcc.", "Er is calculated as trivalent, with its 4f electrons held in the core, so their moment and levels are left out. Its PAW file is pslibrary's, regenerated with an added f projector that was set by agreement with VASP.", "r²SCAN+U can choose the wrong magnetic order, or give one to a crystal that really has none."], "caution": "Some of these results are doubtful; see the notes after them.", "values": {"electron_mass_mₑ": 2.2, "electron_masses_by_direction_mₑ": {"in the ab plane": 1.7, "along c": 6.9}, "electron_density_of_states_mass_mₑ": 2.4, "effective_density_of_conduction_states_at_300_K_per_cm3": 9.6e+19, "conduction_bottom_at": "zone-boundary point k = (0, 0, 1)", "distance_to_the_next_conduction_band_of_its_spin_eV": 0.98, "hole_mass_mₑ": 5.2, "hole_masses_by_direction_mₑ": {"in the ab plane": 3.7, "along c": 34}, "hole_density_of_states_mass_mₑ": 12, "effective_density_of_valence_states_at_300_K_per_cm3": 1.1e+21, "valence_top_at": "near k = (0.08, 0.47, 0.04)", "distance_to_the_next_valence_band_of_its_spin_eV": 1.43}, "structure": {"origin_choice": 2, "cell": {"a": 4.963, "c": 11.11}, "sites": [["Er", "4a", 0, 0.25, 0.125], ["Cr", "4b", 0, 0.25, 0.625], ["O", "16f", 0.1458, 0.0085, 0.297]], "relaxed_in": "r²SCAN+U (U = 1 eV on Cr)", "starting_structure": "a calculated one from the Materials Project"}, "ground_state": {"method": "r²SCAN+U", "program": "our DFT code", "energy_above_hull_meV_per_atom": 10, "magnetic_order_without_4f_moments": "antiferromagnetic", "kind_of_order_is_decided_in_this_method": false}, "notes_on_the_results": {"notes": ["The gap of these bands, 0.51 eV, is well under HSE06's, 2.18, but HSE06 can overstate the gaps of such compounds, so either may be the nearer.", "The real crystal may be a metal, without these band edges.", "The remaining notes are on the crystal's structure and ground state.", "The crystal lies 10 meV per atom above another structure of this formula, one from the Materials Project in space group I4_1/amd.", "The magnetic order is undecided, since the lowest states are too close to rank with confidence.", "The gap depends on the order: in r²SCAN+U and on the same k-points, another state, with a net moment of 1.0 μB per formula unit, has a gap that is 0.31 eV narrower.", "In our tests on oxides of tetravalent or pentavalent Cr, so narrow a gap in r²SCAN with a U was typically a quarter of HSE06's. So it may be several times too narrow, though the only one that we could set against measurement was too wide."], "on_the_method": {"known_error": "We have no test on magnets or on bands as narrow as its holes', whose masses depend strongly on the functional and the U, and whose real carriers often hop as small polarons."}}, "run_times": {"this_property": ["Our DFT code, r²SCAN+U single point with band energies, 5 runs (12 atoms, 288 k-points, spin-polarised): from 12 s (bands at 22 k-points) to 42 s (bands at 320 k-points) on 16 vCPUs (AMD EPYC), summing to 2.1 min.", "Our DFT code, r²SCAN+U single point with band energies (12 atoms, 288 k-points, bands at 1 k-point, spin-polarised): 39 s on 4 vCPUs (AMD EPYC).", "BoltzTraP2, band interpolation and Boltzmann transport (12 atoms, 4 bands, 341 irreducible k-points): 5 s on 4 vCPUs (AMD EPYC).", "Together these used 36 vCPU-minutes."]}}